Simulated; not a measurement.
{"material": "amorphous SiO₂/largely crystalline HfO₂ with an oxide layer of 50% La and 50% Y", "family": "dipole layers between amorphous silica and largely crystalline hafnia", "design": {"dopant": "Y", "codopant": "La", "share": 50}, "added_cations_1e14_per_cm2": {"La": 3.63, "Y": 3.63}, "method": "Learned potentials made this structure. NEP89 quenched the two films, and PET-MAD relaxed them, and then, with every mass set to 25 u, melted the middle of the stack at 5000 K, held it at 3200 K for 4.5 ps, cooled it to 1400 K in 9 ps and then to 100 K, and relaxed it. r²SCAN at 500 eV (PAW, Γ point, dipole correction) then relaxed it for up to 12 steps, towards 0.12 eV/Å. Atoms tagged 0 stayed where the potentials put them, and those tagged 2 moved as one body. The undoped stacks' and crystalline oxides' values were calculated beforehand in the DFT code, with the same PAW files. A threshold shift is the vacuum step of a blank, which is the same stack with a layer of HfO₂, less this stack's.", "check_against_measurements": "This method missed its check: for six elements, differences between mean shifts were 0.32 V off, where 0.25 was allowed and predicting no change gives 0.44. That supports a large change's direction, and not its size. The other quantities are unchecked. Measured with Y alone, in other stacks: −0.14 V for 0.1 nm of its oxide, and −0.22 V for 0.7 nm (Zheng et al., IEEE Transactions on Electron Devices, 2022).", "limits": "There is no silicon channel, gate metal or fixed charge, and the layer was put at the interface by hand. The potentials have no explicit long-range electrostatics. PET-MAD's energies favour large dipoles more than r²SCAN's do, so it probably exaggerates differences between layers. The slab's free faces can set its gap. The melt's height is fixed by an assumed volume for each oxide, which the added thickness mostly repeats.", "note": "This is one small glass. Its step scatters from glass to glass by 0.6 to 1.2 V, depending on the layer, so only the mean of many is a prediction. A state's shares are as the DFT code divides it among the atoms, and another division would give other shares.", "zero_of_the_shifts": "The blank only adds HfO₂ to HfO₂, which should shift nothing, yet its vacuum step lies 0.26 ± 0.05 V from that of the stack with no layer, for an unknown cause. So the zero of these shifts is unsure by about that much, and those from the blank were mostly more negative than the measured ones.", "threshold_shift_of_all_cells_V": {"mean": -0.47, "standard_error": 0.073, "cells": 127, "mean_from_the_stack_with_no_layer": -0.209}, "r2SCAN": {"vacuum_step_hafnia_less_silica_eV": -1.319, "slab_gap_eV": 4.223, "highest_filled_state_shares": {"O": 0.95, "Si": 0.0, "Hf": 0.04, "La": 0.0, "Y": 0.0}, "lowest_empty_state_shares": {"O": 0.38, "Si": 0.01, "Hf": 0.23, "La": 0.35, "Y": 0.02}, "threshold_shift_V": -0.625, "largest_force_left_eV_per_angstrom": 0.568, "dopants": {"La": {"effective_coordination_number": 5.32, "oxygen_bond_angstrom": 2.444, "share_of_its_oxygens_on_Si": 0.52, "share_of_its_oxygens_on_Hf": 0.67}, "Y": {"effective_coordination_number": 4.46, "oxygen_bond_angstrom": 2.203, "share_of_its_oxygens_on_Si": 0.53, "share_of_its_oxygens_on_Hf": 0.47}}, "Si_O_Si_bridges": 38, "oxygens_on_one_Si": 20, "O_O_bonds": 0}, "structure_from_the_learned_potentials": {"cell_angstrom": [10.5, 10.5, 30.0], "elements": "O O O O O Si Si O Si Si Si Si O O O O O O Si O O O Si O Si Si O Si Si O O O O O O Si O O O O Si O O O O Si Si Si O O O Si Si Si O O O O O O O Si O O O Si O O Si Si O O Hf Hf O Hf Hf O Hf O O O O O Hf O O O O Hf O O Hf Hf Hf Hf Hf O Hf O O Hf Hf O O O O O O O O Hf O O Hf O Hf O O O O O Hf O O Hf O O O O O Hf O O O O Hf O Hf O O O Hf O O O La O O O Y O O La O O O La O Y O Y Y La", "tags": "11100010101011010011110001001100010111001110101101010011110111000111000021212112221112111112212111112221211122222222222121111112212221112112122211111111111111111111", "positions_angstrom": [[6.92, 0.595, 9.695], [1.246, 8.004, 9.963], [7.659, 7.68, 15.314], [3.056, 2.138, 5.57], [9.836, 2.84, 7.862], [6.588, 8.017, 8.819], [8.118, 6.64, 11.227], [6.633, 6.939, 7.615], [2.827, 8.248, 9.622], [5.746, 5.693, 7.127], [0.316, 5.054, 14.857], [9.728, 3.36, 6.308], [9.036, 10.003, 10.822], [8.21, 3.171, 16.005], [7.892, 8.933, 8.664], [1.846, 8.243, 12.733], [4.562, 0.267, 6.737], [6.863, 2.815, 7.802], [8.605, 3.557, 11.901], [9.348, 10.114, 16.844], [10.181, 3.187, 11.792], [6.908, 7.186, 10.245], [1.737, 2.535, 6.403], [1.404, 1.349, 7.479], [3.181, 6.99, 6.982], [0.616, 6.469, 10.174], [0.522, 5.616, 8.811], [4.098, 9.515, 7.603], [9.541, 6.441, 18.918], [3.707, 7.173, 15.585], [2.936, 9.624, 8.755], [5.341, 8.984, 8.492], [10.031, 4.957, 6.433], [4.551, 2.158, 15.727], [1.696, 6.51, 6.581], [0.818, 2.012, 11.527], [3.744, 8.214, 10.944], [0.113, 5.075, 16.482], [3.284, 7.019, 8.617], [5.412, 4.876, 8.488], [3.379, 7.892, 12.531], [0.619, 1.621, 9.956], [10.482, 3.448, 14.596], [1.871, 3.975, 7.172], [2.319, 2.618, 11.742], [6.883, 3.196, 6.208], [8.775, 7.417, 14.185], [9.026, 2.724, 14.623], [3.531, 8.483, 6.481], [9.628, 6.034, 14.28], [0.426, 2.668, 5.447], [3.902, 8.77, 15.176], [5.512, 3.273, 8.602], [0.095, 1.511, 8.435], [9.654, 6.981, 10.724], [8.128, 5.019, 11.36], [1.55, 5.63, 11.13], [1.712, 5.439, 14.198], [6.562, 4.777, 6.078], [5.626, 1.14, 12.122], [7.802, 2.456, 11.079], [8.353, 10.284, 9.42], [9.449, 0.382, 8.337], [4.343, 6.039, 6.402], [8.344, 2.953, 5.6], [6.431, 1.652, 10.835], [5.41, 2.818, 10.149], [1.831, 1.83, 20.468], [0.892, 5.282, 7.273], [4.426, 1.811, 6.36], [4.299, 2.592, 7.784], [5.72, 2.302, 5.512], [7.386, 1.79, 24.123], [2.383, 0.302, 19.28], [2.133, 0.647, 24.542], [0.519, 8.414, 20.378], [3.885, 1.797, 24.122], [5.704, 9.537, 20.857], [7.337, 8.183, 20.493], [2.13, 5.901, 24.55], [0.382, 3.05, 22.544], [9.133, 8.34, 24.491], [4.7, 3.325, 18.194], [9.732, 8.782, 14.149], [5.737, 0.132, 19.042], [5.637, 0.647, 24.545], [6.534, 1.061, 17.342], [2.241, 3.65, 18.73], [0.57, 9.979, 19.098], [7.311, 3.17, 20.396], [7.23, 1.269, 19.966], [0.38, 5.576, 22.735], [3.88, 7.051, 24.12], [3.091, 2.705, 17.106], [9.133, 9.708, 23.013], [6.092, 3.089, 16.78], [0.54, 3.375, 20.319], [2.243, 9.511, 20.915], [3.728, 5.276, 14.691], [7.19, 9.134, 18.656], [9.13, 5.899, 24.553], [0.382, 1.793, 24.123], [5.634, 9.712, 23.017], [5.541, 3.989, 20.836], [5.632, 5.903, 24.549], [4.133, 6.79, 18.468], [9.071, 6.987, 20.358], [2.161, 4.418, 20.99], [7.385, 0.325, 22.725], [5.632, 3.089, 24.497], [9.134, 3.085, 24.505], [2.132, 9.714, 23.014], [2.129, 8.342, 24.486], [0.382, 8.302, 22.533], [7.383, 7.048, 24.122], [0.382, 0.329, 22.727], [9.132, 4.458, 23.03], [7.392, 3.048, 22.544], [5.629, 8.343, 24.492], [4.273, 8.861, 13.537], [3.883, 8.303, 22.534], [2.609, 9.74, 15.308], [9.201, 4.033, 17.625], [3.976, 9.465, 18.84], [1.979, 1.062, 17.353], [4.002, 7.927, 20.23], [2.115, 7.127, 20.145], [7.387, 8.297, 22.535], [3.882, 5.575, 22.737], [7.332, 3.694, 18.403], [3.886, 0.329, 22.729], [5.633, 4.463, 23.027], [2.134, 3.088, 24.497], [4.212, 1.359, 19.686], [9.092, 3.933, 20.924], [5.83, 6.976, 20.354], [0.381, 7.05, 24.119], [10.435, 5.048, 19.066], [3.698, 3.226, 20.27], [9.131, 0.642, 24.543], [9.122, 9.53, 20.831], [7.384, 5.575, 22.736], [2.13, 4.461, 23.026], [3.884, 3.05, 22.54], [3.883, 6.349, 12.805], [2.745, 4.37, 16.194], [2.069, 6.006, 17.975], [9.879, 2.468, 18.724], [0.811, 0.709, 12.518], [8.052, 7.365, 12.681], [3.292, 4.552, 11.534], [5.255, 9.153, 16.0], [8.136, 3.385, 13.447], [5.963, 6.922, 17.106], [8.364, 6.003, 17.918], [9.215, 1.138, 14.636], [5.526, 4.906, 15.892], [3.818, 1.467, 13.422], [0.12, 7.53, 18.444], [0.043, 9.177, 12.037], [4.08, 3.749, 13.395], [9.063, 0.28, 18.882], [0.465, 10.337, 15.509], [7.44, 10.083, 15.629]]}, "structure_after_r2SCAN": {"cell_angstrom": [10.5, 10.5, 30.0], "elements": "O O O O O Si Si O Si Si Si Si O O O O O O Si O O O Si O Si Si O Si Si O O O O O O Si O O O O Si O O O O Si Si Si O O O Si Si Si O O O O O O O Si O O O Si O O Si Si O O Hf Hf O Hf Hf O Hf O O O O O Hf O O O O Hf O O Hf Hf Hf Hf Hf O Hf O O Hf Hf O O O O O O O O Hf O O Hf O Hf O O O O O Hf O O Hf O O O O O Hf O O O O Hf O Hf O O O Hf O O O La O O O Y O O La O O O La O Y O Y Y La", "tags": "11100010101011010011110001001100010111001110101101010011110111000111000021212112221112111112212111112221211122222222222121111112212221112112122211111111111111111111", "positions_angstrom": [[6.96, 0.552, 9.735], [1.102, 8.067, 9.72], [7.4, 7.857, 15.191], [3.056, 2.138, 5.57], [9.836, 2.84, 7.862], [6.588, 8.017, 8.819], [8.009, 6.638, 11.199], [6.633, 6.939, 7.615], [2.694, 8.268, 9.576], [5.746, 5.693, 7.127], [0.247, 5.433, 14.771], [9.728, 3.36, 6.308], [9.107, 10.04, 10.856], [8.364, 3.283, 15.879], [7.892, 8.933, 8.664], [1.599, 8.656, 12.621], [4.562, 0.267, 6.737], [6.863, 2.815, 7.802], [8.67, 3.605, 11.81], [8.923, 10.342, 16.877], [10.274, 3.524, 11.558], [6.78, 7.152, 10.219], [1.737, 2.535, 6.403], [1.404, 1.349, 7.479], [3.181, 6.99, 6.982], [0.497, 6.589, 10.117], [0.522, 5.616, 8.811], [4.098, 9.515, 7.603], [9.399, 6.805, 18.728], [3.787, 7.348, 15.577], [2.936, 9.624, 8.755], [5.341, 8.984, 8.492], [10.031, 4.957, 6.433], [4.452, 2.446, 15.537], [1.696, 6.51, 6.581], [1.018, 2.476, 11.291], [3.556, 8.346, 10.938], [-0.003, 5.38, 16.388], [3.284, 7.019, 8.617], [5.412, 4.876, 8.488], [3.126, 8.22, 12.536], [0.612, 1.674, 9.942], [10.58, 3.833, 14.411], [1.871, 3.975, 7.172], [2.482, 3.148, 11.173], [6.883, 3.196, 6.208], [8.533, 7.611, 14.055], [9.321, 2.823, 14.58], [3.531, 8.483, 6.481], [9.476, 6.298, 14.208], [0.426, 2.668, 5.447], [3.768, 8.964, 15.264], [5.512, 3.273, 8.602], [0.095, 1.511, 8.435], [9.478, 6.893, 10.573], [7.967, 5.028, 11.473], [1.523, 5.944, 11.148], [1.636, 5.994, 14.278], [6.562, 4.777, 6.078], [5.79, 1.283, 12.169], [7.955, 2.498, 10.906], [8.396, 10.258, 9.444], [9.449, 0.382, 8.337], [4.343, 6.039, 6.402], [8.344, 2.953, 5.6], [6.551, 1.694, 10.814], [5.49, 2.809, 10.134], [1.694, 2.278, 20.382], [0.892, 5.282, 7.273], [4.426, 1.811, 6.36], [4.299, 2.592, 7.784], [5.72, 2.302, 5.512], [7.152, 2.221, 23.964], [2.187, 0.73, 19.205], [1.899, 1.078, 24.383], [0.289, 8.823, 20.16], [3.652, 2.228, 23.963], [5.468, 9.924, 20.706], [7.109, 8.538, 20.358], [1.896, 6.331, 24.391], [0.149, 3.481, 22.384], [8.899, 8.771, 24.332], [4.711, 3.752, 17.935], [9.332, 9.04, 14.062], [5.497, 0.465, 18.833], [5.404, 1.077, 24.386], [6.422, 1.354, 17.196], [2.196, 4.067, 18.566], [0.38, 10.367, 18.726], [7.062, 3.586, 20.217], [6.905, 1.677, 19.837], [0.147, 6.006, 22.576], [3.647, 7.481, 23.961], [3.085, 3.018, 16.993], [8.9, 10.139, 22.854], [6.047, 3.353, 16.557], [0.326, 3.795, 20.214], [1.888, 9.984, 20.777], [3.673, 5.551, 14.571], [6.895, 9.451, 18.558], [8.897, 6.329, 24.394], [0.148, 2.224, 23.964], [5.401, 10.142, 22.858], [5.317, 4.403, 20.675], [5.399, 6.333, 24.39], [3.984, 7.152, 18.396], [8.907, 7.416, 20.143], [1.95, 4.849, 20.83], [7.152, 0.756, 22.566], [5.399, 3.519, 24.338], [8.9, 3.516, 24.346], [1.898, 10.145, 22.854], [1.896, 8.772, 24.327], [0.148, 8.732, 22.374], [7.15, 7.478, 23.963], [0.148, 0.759, 22.568], [8.899, 4.888, 22.871], [7.159, 3.479, 22.385], [5.395, 8.774, 24.333], [3.951, 9.196, 13.608], [3.65, 8.733, 22.375], [2.357, 9.567, 15.688], [9.115, 4.333, 17.495], [3.716, 9.854, 18.769], [1.847, 1.453, 17.254], [3.815, 8.274, 20.092], [1.894, 7.577, 19.986], [7.154, 8.728, 22.376], [3.648, 6.005, 22.578], [7.252, 3.986, 18.206], [3.653, 0.759, 22.57], [5.399, 4.893, 22.868], [1.901, 3.519, 24.338], [3.96, 1.833, 19.265], [8.855, 4.343, 20.751], [5.634, 7.319, 20.328], [0.147, 7.48, 23.96], [10.313, 5.438, 18.942], [3.472, 3.626, 20.139], [8.898, 1.072, 24.384], [8.927, 9.959, 20.651], [7.151, 6.005, 22.577], [1.896, 4.892, 22.867], [3.651, 3.481, 22.381], [3.72, 6.725, 12.817], [2.675, 4.63, 16.041], [1.961, 6.384, 17.747], [9.784, 2.794, 18.65], [1.242, 1.359, 12.467], [7.817, 7.429, 12.591], [3.401, 5.106, 11.26], [5.129, 9.464, 15.999], [8.33, 3.124, 13.33], [5.898, 7.138, 16.974], [8.226, 6.305, 17.76], [9.791, 1.292, 14.746], [5.526, 5.149, 15.649], [3.765, 1.906, 13.08], [-0.047, 7.903, 18.205], [-0.002, 9.978, 12.43], [4.003, 4.142, 13.138], [8.72, 0.714, 18.793], [0.509, 10.47, 16.314], [7.354, 10.3, 15.4]]}, "run_times": ["melt and quench of 2 cells with the learned potential PET-MAD, 64 runs (164 atoms): 2,555 to 6,030 s each on 4 vCPUs (AMD EPYC, Intel Xeon).", "r²SCAN relaxation, 128 runs (164 atoms): 91 to 1,056 s each on 16 vCPUs (AMD EPYC, Intel Xeon).", "HSE06 single point, 4 runs (164 atoms): 394 to 1,043 s each on 16 vCPUs (AMD EPYC, Intel Xeon)."]}